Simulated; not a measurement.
{"film": "amorphous Ga–Sn–Zn oxide (Ga:Sn:Zn = 1:2:4)", "defect": "one added H", "series": "Added H atoms in amorphous Ga–Sn–Zn oxide (Ga:Sn:Zn = 1:2:4), from site to site", "method": "Plane-wave PAW DFT in our DFT code, at the one k-point (¼, ¼, ¼) and at the film's own fixed lattice. r²SCAN found the structures, with the middle of a smooth cutoff at 330 eV in the searches and then at 540 eV. HSE06, DD-PBE0 and HISS are single points at those structures, at 510 eV. DD-PBE0 has 1/ε∞ = 0.275 of exact exchange, by the film's calculated ε∞, and HISS is a double range-separated hybrid. An even number of electrons was relaxed without spin, and then tested for a lower magnetic state in r²SCAN, but in the hybrids only at saddles with a narrow gap. \"HSE06, relaxed\" is no single point, but has each structure converged again in HSE06. At each charge DFT relaxed starting structures about the site, and for a full shell that stayed there a learned potential proposed more. The lowest form at the site was taken, which needn't be the lowest in the cell. Where hops were searched, it then settled, step by step, into any lower minimum that it reaches with its electrons kept, either over less than 0.2 eV or, if that minimum is no hop away, by a way no higher than its lowest hop. Values are for the settled form unless they say otherwise. H was searched throughout one sphere, of radius 3.5 Å about an O, so its forms lie at different places. At +1 it's a hydroxyl. At −1 it was searched as H⁻ on metal, and separately as a hydroxyl beside two electrons that metals trap within 4.2 Å of the H, and a level takes the lower of those in each method unless it says otherwise. That second search mostly began by drawing two metals together as the O between them made way, or by making room for a lone pair on any Sn, Sb or Ge. It had no learned potential, hops or settling, so how fast its form arises is unknown, and charge 0 wasn't started from it. A hop moves an O or H by over 1.5 Å to another site, or changes what an H is bonded to. It keeps any trapped electrons at every minimum and saddle on its way, and in r²SCAN has a barrier back of at least 0.15 eV. Its barrier is r²SCAN's highest saddle over the start, with no zero-point energy or correction for images. Where it has several, those within 0.1 eV of that one were tested too, and some lower ones, as where its prefactor is large. Its rate adds the waiting time over any of them that lengthens the wait by a quarter or more in some method. An untested one may still be the slowest. A rate is along that one way, and counts no time in any minimum but the start. A hop's end may fall further. A single hop may be undone, so these aren't the activation energies of diffusion. Climbing-image nudged elastic bands (NEBs) ran towards the likeliest neighbouring minima. A saddle was sought at each hump, and any that converged was relaxed down both sides, until saddles, or NEBs with no hump, joined the two ends, or a few rounds had run. The lowest hops found are given, with each sort of end in turn. Rates are from harmonic transition-state theory with quantum modes and no thermal expansion, times Skodje and Truhlar's tunnelling factor for a parabolic barrier. A prefactor is one saddle's rate divided by exp(−barrier/kT), so it includes the zero-point energy, which the barrier leaves out. Every method's rate has r²SCAN's prefactor, in which any other mode within 15 cm⁻¹ of zero counts as 15. The modes are the whole cell's, at the lower cutoff. Structures and charges are r²SCAN's. A metal counts as bonded to O and to H within 2.35 and 2.2 Å for Ga, 2.6 and 2.35 Å for Sn and 2.5 and 2.25 Å for Zn. A bond to O is broken or made if it passes that by 0.15 Å on both sides. Coordinates are in Å from the O, the vacant site, the H or the middle of two H.", "film's_making": "The film is modelled by 6 cubic and periodic cells of 165 atoms, with no surface and no hydrogen of their own. They're fully oxidised (Ga at +3, Sn at +4, Zn at +2), so no cation dopes them, and they have no carriers. A learned potential cooled each from a melt, at 30 K/ps from 1,900 to 700 K, at no pressure. Its cations began mixed at random, and cells so small can't show whether they would separate. r²SCAN relaxed the cells to zero pressure, though a cube keeps a shear stress, mostly of 1 to 2 GPa, and aged them: it put a vacancy (neutral, and +2) or a proton at each O, or a hydride beside each metal atom, relaxed, undid that and relaxed again, and kept forms that were over 0.04 eV lower with no O–O or metal–metal bond. A wider search can still find lower ones. A sputtered or ALD film isn't made so, and its structure may differ.", "known_errors": "A random sample of defects was repeated, across some tens of amorphous oxides of In or Sn with various other cations. At the same structures, 55 r²SCAN barriers differed in VASP by 0.04 eV (root mean square; 5% of their mean). Against the RPA at the same structures, 227 barriers differed by 14% of their mean in r²SCAN, 8% in HSE06, 7% in DD-PBE0 and 18% in HISS (root mean squares). On average r²SCAN's were 7% lower, and HISS's 7% higher. The following tests are of the same methods in amorphous In–Ga–Zn oxides, and not in this film. At 34 sites r²SCAN's search was repeated with twice the effort and another seed. Of their 50 lowest barriers, 37 stayed within 0.05 eV. The rest moved by a median of 24%, and three several-fold, mostly as the defect began in another form. At the full cutoff and with opposite finite differences, 12 hops' r²SCAN prefactors moved by 0.08 of a decade (root mean square; 20%), but the harmonic approximation itself wasn't tested. Converged again in cells eight times as large, in r²SCAN at the lower cutoff, 61 barriers moved by 0.10 eV (root mean square; 12% of their mean), and most where the defect rearranges the film widely. Nine more had saddles whose filled level lay over r²SCAN's conduction edge or within 0.3 eV of it, and at least four of those ionised. Even with their electrons kept at the defect, the nine fell by 25% on average (17% in HSE06 at those structures), and two by over 75%. ", "lab_check": "Nothing that this method gives for defects in this film has been checked against measurements. Against six measured amorphous oxides with Sn or Mg, HSE06's gaps were on average 31% too narrow, and HISS's and DD-PBE0's 12 and 15% off (root mean squares). What follows is of the same method in oxides of In, Ga and Zn alone. We found no measurement of single hops in a film, or of H⁻'s, so only H⁺'s long-range diffusion was tested. For H⁺ in crystalline In₂O₃, HSE06's diffusivity at 450 °C was 6 times the measured one, within our bar of 30 times, but its activation energy was 44% (0.21 eV) too high, which misses our bar of 25%. In amorphous InGaZnO₄, HSE06's diffusivity (a geometric mean of eight cells) was off from four measured ones by a factor of 12 (from the logarithms' root mean square), within the bar of 30, being about 12 times too low at 100 °C and 19 times too high at 400. Its activation energy was 54% (0.44 eV) over the slope through those four, which misses the bar of 25%, and the other methods' were 46 to 68% over. The search was widened after the first comparison, in which HSE06 had a factor of 14 and 61%. The four are from one study, by way of a later paper's figure, of films rich in H whose ratio we took to be 1:1:1, and don't lie on one line: deuterium's slope up to 200 °C is 0.89 eV, and H's from 300 °C is 1.29. In crystalline ZnO, where we set no bar as measured slopes disagree, HSE06's diffusivity at 300 °C was about 85 times two measured ones, which traps may lower. Models of films' anneals and transistors' drift that were built on like calculations have missed their tests against measurements.", "cell": {"atoms": "Ga10 Sn20 Zn40 O95", "side_Å": 12.68, "film's_density_g/cm³": 5.86}, "site": "cell 1, site 114, an O that was chosen at random, apart from its cell's others", "charges": [{"charge": "+1", "start": {"hydrogen_is": "a hydroxyl", "hydrogen": [{"nearest_O_Å": 0.987, "next_O_Å": 1.87, "between_those_O_Å": 2.79, "nearest_O's_metals": "Zn at 2.11 Å (5 O), Sn at 2.12 Å (6 O), Sn at 2.27 Å (6 O)", "Bader_charge_e": 0.62}]}, "search": "19 relaxations at neighbouring places, 20 NEBs and 27 saddles", "hops": [{"hop": "the proton moves to another O", "saddles_on_the_way": 2, "H_moves_Å": [3.55], "film's_change": {"furthest_move": "O by 0.22 Å"}, "saddle": {"its_unstable_mode_moves_most": "H", "hydrogen": [{"nearest_O_Å": 1.15, "next_O_Å": 1.33, "between_those_O_Å": 2.35, "nearest_O's_metals": "Sn at 1.97 Å (4 O), Sn at 2.12 Å (6 O)", "Bader_charge_e": 0.63}], "atoms_within_3.5_Å_of_the_moving_H_xyz": "H 0.00 0.00 0.00; O -0.18 -0.57 -0.98; O -0.13 -0.09 1.32; Sn -0.65 -2.05 0.47; O 0.28 2.32 0.07; Sn 0.80 1.60 2.00; Zn -2.00 0.47 1.88; O -2.52 -1.12 0.57; O -2.50 1.44 0.20; Sn 0.56 -1.29 -2.66; O 1.25 -2.69 0.58; O 2.54 0.67 -1.62; O 2.66 0.72 1.59; Sn 1.31 2.39 -1.72; O -0.24 1.75 -2.93", "imaginary_wavenumber_cm⁻¹": 987}, "end": {"hydrogen_is": "a hydroxyl", "hydrogen": [{"nearest_O_Å": 0.985, "next_O_Å": 1.91, "between_those_O_Å": 2.89, "nearest_O's_metals": "Sn at 2.00 Å (4 O), Sn at 2.15 Å (6 O)", "Bader_charge_e": 0.64}]}, "end_over_the_start_eV": {"r²SCAN": 0.17, "HSE06": 0.14, "DD-PBE0": 0.13, "HISS": 0.06, "HSE06, relaxed": 0.14}, "barrier_eV": {"r²SCAN": 0.74, "HSE06": 0.72, "DD-PBE0": 0.73, "HISS": 0.73, "HSE06, relaxed": 0.72}, "barrier's_range_across_methods": {"eV": 0.02, "percent_of_their_mean": 3}, "zero-point_change_eV": -0.11, "other_saddles_that_slow_it": [{"over_r²SCAN's_highest_eV": {"r²SCAN": -0.07, "HSE06": -0.09, "DD-PBE0": -0.1, "HISS": -0.12}, "imaginary_wavenumber_cm⁻¹": 426, "zero-point_change_eV": -0.02, "prefactor_THz": {"100 °C": 12.0, "250 °C": 12.0, "400 °C": 13.0}}], "rates": {"100 °C": {"prefactor_THz": 270.0, "log10_of_the_rate_per_second": {"r²SCAN": 3.9, "HSE06": 4.3, "DD-PBE0": 4.3, "HISS": 4.3, "HSE06, relaxed": 4.3}, "range_in_decades": 0.5, "H's_rate_over_D's": 2.4}, "250 °C": {"prefactor_THz": 77.0, "log10_of_the_rate_per_second": {"r²SCAN": 6.4, "HSE06": 6.6, "DD-PBE0": 6.6, "HISS": 6.6, "HSE06, relaxed": 6.6}, "range_in_decades": 0.3, "H's_rate_over_D's": 2.1}, "400 °C": {"prefactor_THz": 42.0, "log10_of_the_rate_per_second": {"r²SCAN": 7.8, "HSE06": 8.0, "DD-PBE0": 7.9, "HISS": 8.0, "HSE06, relaxed": 8.0}, "range_in_decades": 0.2, "H's_rate_over_D's": 1.8}}, "notes": ["Its rates, and H's over D's (in r²SCAN), count the other saddle given too, while the barrier and the prefactor beside them are those of r²SCAN's highest alone. A height over it is from single points at both saddles, as the search left them, with spin tested only at a narrow gap. Relaxed HSE06 takes HSE06's."]}, {"hop": "the proton moves to another O", "saddles_on_the_way": 1, "H_moves_Å": [1.07], "film's_change": {"furthest_move": "O by 0.57 Å", "move_over_0.5_Å": "1 O", "bonds_broken": "1 Zn–O"}, "saddle": {"its_unstable_mode_moves_most": "H", "hydrogen": [{"nearest_O_Å": 1.197, "next_O_Å": 1.26, "between_those_O_Å": 2.34, "nearest_O's_metals": "Zn at 2.03 Å (5 O), Sn at 2.05 Å (6 O), Sn at 2.20 Å (6 O)", "Bader_charge_e": 0.6}], "atoms_within_3.5_Å_of_the_moving_H_xyz": "H 0.00 0.00 0.00; O 0.01 1.01 -0.64; O -0.32 -1.21 0.01; Sn -0.37 -0.62 -2.06; Zn -1.49 -0.93 1.57; O 2.19 -0.08 1.20; Zn 1.87 -1.68 0.01; Zn -1.89 1.67 -0.41; O 1.40 -1.57 -1.88; O -2.20 1.13 1.51; O -2.30 0.08 -1.83; O -0.10 -0.42 2.94; Sn 0.97 2.79 -0.33; O 0.77 2.59 1.69; O 2.82 1.90 -0.78", "imaginary_wavenumber_cm⁻¹": 1032}, "end": {"hydrogen_is": "a hydroxyl", "hydrogen": [{"nearest_O_Å": 0.991, "next_O_Å": 1.76, "between_those_O_Å": 2.51, "nearest_O's_metals": "Zn at 2.02 Å (5 O), Sn at 2.25 Å (6 O), Zn at 2.38 Å (5 O)", "Bader_charge_e": 0.6}]}, "end_over_the_start_eV": {"r²SCAN": 0.52, "HSE06": 0.51, "DD-PBE0": 0.51, "HISS": 0.52, "HSE06, relaxed": 0.51}, "barrier_eV": {"r²SCAN": 0.77, "HSE06": 0.78, "DD-PBE0": 0.8, "HISS": 0.88, "HSE06, relaxed": 0.78}, "barrier's_range_across_methods": {"eV": 0.11, "percent_of_their_mean": 14}, "zero-point_change_eV": -0.12, "rates": {"100 °C": {"prefactor_THz": 540.0, "log10_of_the_rate_per_second": {"r²SCAN": 4.4, "HSE06": 4.2, "DD-PBE0": 4.0, "HISS": 2.8, "HSE06, relaxed": 4.2}, "range_in_decades": 1.5, "H's_rate_over_D's": 4.5}, "250 °C": {"prefactor_THz": 150.0, "log10_of_the_rate_per_second": {"r²SCAN": 6.8, "HSE06": 6.7, "DD-PBE0": 6.5, "HISS": 5.7, "HSE06, relaxed": 6.7}, "range_in_decades": 1.1, "H's_rate_over_D's": 2.9}, "400 °C": {"prefactor_THz": 83.0, "log10_of_the_rate_per_second": {"r²SCAN": 8.2, "HSE06": 8.1, "DD-PBE0": 7.9, "HISS": 7.3, "HSE06, relaxed": 8.1}, "range_in_decades": 0.8, "H's_rate_over_D's": 2.3}}}, {"hop": "the proton moves to another O", "saddles_on_the_way": 1, "H_moves_Å": [2.23], "film's_change": {"furthest_move": "O by 0.67 Å", "move_over_0.5_Å": "1 O"}, "saddle": {"its_unstable_mode_moves_most": "H", "hydrogen": [{"nearest_O_Å": 1.225, "next_O_Å": 1.25, "between_those_O_Å": 2.4, "nearest_O's_metals": "Zn at 1.95 Å (4 O), Zn at 2.02 Å (4 O), Sn at 2.13 Å (6 O)", "Bader_charge_e": 0.61}], "atoms_within_3.5_Å_of_the_moving_H_xyz": "H 0.00 0.00 0.00; O 0.45 -1.01 -0.53; O -0.96 0.72 0.37; Sn -1.63 -0.98 -1.00; Zn 0.81 -1.92 1.16; O 1.73 1.69 0.33; O 1.07 -0.30 2.34; Sn -0.15 2.56 0.74; O -1.19 0.37 -2.43; O -1.72 -2.01 0.74; Zn 1.87 -1.82 -1.73; Ga 2.41 0.80 1.83; Zn 2.67 1.11 -1.30; Zn -2.91 1.40 0.59", "imaginary_wavenumber_cm⁻¹": 1174}, "end": {"hydrogen_is": "a hydroxyl", "hydrogen": [{"nearest_O_Å": 0.989, "next_O_Å": 1.81, "between_those_O_Å": 2.79, "nearest_O's_metals": "Zn at 2.02 Å (5 O), Zn at 2.03 Å (4 O), Sn at 2.17 Å (6 O)", "Bader_charge_e": 0.61}]}, "end_over_the_start_eV": {"r²SCAN": 0.16, "HSE06": 0.15, "DD-PBE0": 0.15, "HISS": 0.16, "HSE06, relaxed": 0.15}, "barrier_eV": {"r²SCAN": 0.89, "HSE06": 0.88, "DD-PBE0": 0.89, "HISS": 0.93, "HSE06, relaxed": 0.87}, "barrier's_range_across_methods": {"eV": 0.06, "percent_of_their_mean": 6}, "zero-point_change_eV": -0.12, "rates": {"100 °C": {"prefactor_THz": 480.0, "log10_of_the_rate_per_second": {"r²SCAN": 2.6, "HSE06": 2.9, "DD-PBE0": 2.7, "HISS": 2.1, "HSE06, relaxed": 2.9}, "range_in_decades": 0.8, "H's_rate_over_D's": 6.4}, "250 °C": {"prefactor_THz": 100.0, "log10_of_the_rate_per_second": {"r²SCAN": 5.4, "HSE06": 5.6, "DD-PBE0": 5.5, "HISS": 5.1, "HSE06, relaxed": 5.6}, "range_in_decades": 0.5, "H's_rate_over_D's": 3.3}, "400 °C": {"prefactor_THz": 52.0, "log10_of_the_rate_per_second": {"r²SCAN": 7.0, "HSE06": 7.2, "DD-PBE0": 7.1, "HISS": 6.8, "HSE06, relaxed": 7.2}, "range_in_decades": 0.4, "H's_rate_over_D's": 2.5}}}]}, {"charge": "−1", "start": {"hydrogen_is": "H on metal", "hydrogen": [{"nearest_O_Å": 2.219, "its_metals": "Sn at 1.73 Å (5 O), Sn at 2.27 Å (5 O)", "Bader_charge_e": -0.4}]}, "search": "22 relaxations at neighbouring places, 22 NEBs and 34 saddles", "hops": [{"hop": "from H on metal to a hydroxyl", "saddles_on_the_way": 1, "H_moves_Å": [1.99], "film's_change": {"furthest_move": "Zn by 0.74 Å", "move_over_0.5_Å": "2 Zn and 1 Sn", "bonds_broken": "1 Sn–O and 2 Zn–O", "bonds_made": "1 Sn–O and 2 Zn–O"}, "saddle": {"its_unstable_mode_moves_most": "H", "hydrogen": [{"nearest_O_Å": 1.352, "next_O_Å": 2.48, "between_those_O_Å": 2.6, "nearest_O's_metals": "Zn at 1.97 Å (4 O), Sn at 1.99 Å (5 O), Zn at 2.46 Å (5 O), Sn at 2.54 Å (5 O)", "its_metals": "Sn at 1.86 Å (5 O)", "Bader_charge_e": 0.08}], "atoms_within_3.5_Å_of_the_moving_H_xyz": "H 0.00 0.00 0.00; O 0.67 -1.18 -0.03; Sn -0.90 1.62 -0.15; Sn 1.66 -0.67 -1.68; Zn 1.69 -0.79 1.61; O -0.48 -0.73 -2.32; O -2.26 -1.21 0.39; Sn -1.44 -2.02 -1.16; O 0.48 2.81 0.85; O -1.94 1.66 1.69; O 0.52 -0.06 3.03; O -2.49 1.11 -1.59; O 2.72 0.83 1.43; O -0.23 2.43 -2.28", "imaginary_wavenumber_cm⁻¹": 859}, "end": {"hydrogen_is": "a hydroxyl", "hydrogen": [{"nearest_O_Å": 1.01, "next_O_Å": 1.62, "between_those_O_Å": 2.6, "nearest_O's_metals": "Zn at 2.00 Å (4 O), Sn at 2.09 Å (5 O), Zn at 2.10 Å (5 O)", "Bader_charge_e": 0.62}], "trapped_electrons": {"of_the_highest_filled_level": "Sn with 5 O has 22% (and gains 0.79 e), Sn with 5 O has 9% (and gains 0.28 e)", "closest_of_those_metals": "Sn–Sn at 3.21 Å, against 3.62 in the perfect film"}}, "end_over_the_start_eV": {"r²SCAN": -0.1, "HSE06": 0.01, "DD-PBE0": 0.08, "HISS": 0.45, "HSE06, relaxed": 0.0}, "barrier_eV": {"r²SCAN": 0.5, "HSE06": 0.54, "DD-PBE0": 0.58, "HISS": 0.75, "HSE06, relaxed": 0.55}, "barrier's_range_across_methods": {"eV": 0.25, "percent_of_their_mean": 42}, "zero-point_change_eV": -0.09, "rates": {"100 °C": {"prefactor_THz": 310.0, "log10_of_the_rate_per_second": {"r²SCAN": 7.7, "HSE06": 7.2, "DD-PBE0": 6.7, "HISS": 4.4, "HSE06, relaxed": 7.1}, "range_in_decades": 3.3, "H's_rate_over_D's": 2.3}, "250 °C": {"prefactor_THz": 150.0, "log10_of_the_rate_per_second": {"r²SCAN": 9.4, "HSE06": 9.0, "DD-PBE0": 8.6, "HISS": 7.0, "HSE06, relaxed": 8.9}, "range_in_decades": 2.4, "H's_rate_over_D's": 1.8}, "400 °C": {"prefactor_THz": 110.0, "log10_of_the_rate_per_second": {"r²SCAN": 10.3, "HSE06": 10.0, "DD-PBE0": 9.7, "HISS": 8.4, "HSE06, relaxed": 9.9}, "range_in_decades": 1.9, "H's_rate_over_D's": 1.6}}}, {"hop": "H moves among the metals", "saddles_on_the_way": 2, "H_moves_Å": [3.23], "film's_change": {"furthest_move": "Zn by 1.61 Å", "move_over_0.5_Å": "2 Zn, 3 O and 1 Sn", "bonds_broken": "2 Sn–O and 5 Zn–O", "bonds_made": "1 Ga–O, 1 Sn–O and 4 Zn–O"}, "saddle": {"its_unstable_mode_moves_most": "H", "hydrogen": [{"nearest_O_Å": 1.997, "its_metals": "Sn at 1.66 Å (4 O), Zn at 1.85 Å (4 O)", "Bader_charge_e": -0.32}], "atoms_within_3.5_Å_of_the_moving_H_xyz": "H 0.00 0.00 0.00; Sn 0.47 -1.44 0.70; Zn 0.98 1.53 -0.31; O -1.18 1.60 0.21; O 1.93 -0.01 -1.14; O -0.95 -0.34 -2.21; O -1.74 -1.75 -0.04; Sn -2.39 0.04 -0.86; O -0.64 -0.91 2.35; Zn 0.90 -1.19 -2.36; O 1.68 1.83 1.45; Sn -1.81 0.80 2.22; O 2.40 -1.25 1.45; O 0.76 -3.31 0.37", "imaginary_wavenumber_cm⁻¹": 108}, "end": {"hydrogen_is": "H on metal", "hydrogen": [{"nearest_O_Å": 2.147, "its_metals": "Sn at 1.72 Å (4 O), Zn at 1.82 Å (4 O)", "Bader_charge_e": -0.37}]}, "end_over_the_start_eV": {"r²SCAN": 0.34, "HSE06": 0.45, "DD-PBE0": 0.49, "HISS": 0.68, "HSE06, relaxed": 0.44}, "barrier_eV": {"r²SCAN": 1.15, "HSE06": 1.28, "DD-PBE0": 1.34, "HISS": 1.57, "HSE06, relaxed": 1.27}, "barrier's_range_across_methods": {"eV": 0.42, "percent_of_their_mean": 32}, "zero-point_change_eV": -0.04, "rates": {"100 °C": {"prefactor_THz": 48.0, "log10_of_the_rate_per_second": {"r²SCAN": -1.9, "HSE06": -3.6, "DD-PBE0": -4.4, "HISS": -7.6, "HSE06, relaxed": -3.5}, "range_in_decades": 5.7, "H's_rate_over_D's": 0.8}, "250 °C": {"prefactor_THz": 46.0, "log10_of_the_rate_per_second": {"r²SCAN": 2.6, "HSE06": 1.3, "DD-PBE0": 0.8, "HISS": -1.5, "HSE06, relaxed": 1.4}, "range_in_decades": 4.1, "H's_rate_over_D's": 0.9}, "400 °C": {"prefactor_THz": 45.0, "log10_of_the_rate_per_second": {"r²SCAN": 5.0, "HSE06": 4.1, "DD-PBE0": 3.6, "HISS": 1.9, "HSE06, relaxed": 4.1}, "range_in_decades": 3.2, "H's_rate_over_D's": 0.9}}}]}], "note_on_the_runs": "A run of rough relaxations has up to four, with the time of all and the steps of the longest.", "run_times": ["rough r²SCAN relaxations of a search, in our DFT code, 11 runs (166 atoms): 216 to 836 s each on 4 vCPUs (AMD EPYC, AMD EPYC 9755).", "rough r²SCAN bands, with their saddles and descents, in our DFT code, 42 runs (166 atoms): 257 to 7,027 s each on 4 vCPUs (AMD EPYC, AMD EPYC 9755, Intel Xeon).", "r²SCAN saddle search and single point, in our DFT code, 5 runs (166 atoms): 292 to 411 s each on 8 vCPUs (AMD EPYC, Intel Xeon).", "single points in HSE06, DD-PBE0, HISS, with the search for lower states, in our DFT code, 10 runs (166 atoms): 39 to 62 s each on one H100.", "HSE06 saddle search and single point, in our DFT code, 5 runs (166 atoms): 29 to 30 s each on one H100.", "r²SCAN relaxation and single point, in our DFT code, 5 runs (166 atoms): 204 to 361 s each on 8 vCPUs (AMD EPYC, Intel Xeon).", "HSE06 relaxation and single point, in our DFT code, 5 runs (166 atoms): 23 to 25 s each on one H100.", "the whole cell's rough r²SCAN force constants, by finite differences, in our DFT code, 8 runs (166 atoms): 181 to 230 s each on one H100.", "single points in r²SCAN, HSE06, DD-PBE0, HISS, with the search for lower states, in our DFT code, 2 runs (166 atoms): 42 to 46 s each on one H100."]}